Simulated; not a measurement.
{"formula": "Li2V6O13", "space_group": "C2/m", "property": "electric field gradients and quadrupole couplings", "method": {"name": "r²SCAN+U (U = 1 eV on V)", "program": "dft", "known_error": "In our tests on 74 crystals, none a known magnet or with a U, 83 quadrupole couplings lay typically 10% from the measured ones, but small ones can be far off, and in four salts with nearly degenerate d orbitals Fe's Mössbauer splittings were mostly 1.6 to 3 times too large."}, "notes": ["The gradients are for atoms at rest. Vzz is the tensor's principal value of largest size. A coupling is the size of eQVzz/h, for the isotope's tabulated quadrupole moment Q (Stone, IAEA, INDC(NDS)-0833, 2021). A site's number counts its element's sites in the structure's order.", "The gradients are those of the magnetic state, whose order, uneven filling of the orbitals or slight distortion can give a site a gradient or an asymmetry that the structure's symmetry forbids. Where it makes a site's atoms differ, the largest is given. An NQR line leaves out the hyperfine field of that order, which would split it.", "The remaining notes are on the crystal's structure and ground state.", "r²SCAN+U can choose the wrong magnetic order, or give one to a crystal that really has none.", "A U can give moments to a compound with one d electron that really has none, as it does the metal SrVO₃, and VO₂, whose ions really pair."], "caution": "Some of these results are doubtful; see the notes after them.", "structure": {"cell": {"a": 11.85, "b": 3.642, "c": 10.996, "beta": 100.36}, "sites": [["Li", "4i", 0.4048, 0, 0.857], ["V", "4i", 0.0921, 0, 0.6063], ["V", "4i", 0.1445, 0, 0.9514], ["V", "4i", 0.2047, 0, 0.3609], ["O", "2a", 0, 0, 0], ["O", "4i", 0.0689, 0, 0.4285], ["O", "4i", 0.1115, 0, 0.8005], ["O", "4i", 0.1541, 0, 0.2114], ["O", "4i", 0.261, 0, 0.5963], ["O", "4i", 0.3186, 0, 0.9929], ["O", "4i", 0.3751, 0, 0.3739]], "relaxed_in": "r²SCAN+U (U = 1 eV on V)", "starting_structure": "a measured one from the Crystallography Open Database"}, "values": {"sites": {"Li": {"Vzz_1e21_V_per_m2": -0.14, "asymmetry": 0.97, "isotope": "7Li", "quadrupole_coupling_size_MHz": 0.134, "highest_NQR_line_MHz": 0.077}, "V1": {"Vzz_1e21_V_per_m2": -4.48, "asymmetry": 0.59, "Vzz_axis": "along a (towards a neighbouring O)", "isotope": "51V", "quadrupole_coupling_size_MHz": 5.63, "highest_NQR_line_MHz": 1.16}, "V2": {"Vzz_1e21_V_per_m2": 7.22, "asymmetry": 0.15, "Vzz_axis": "towards a neighbouring O", "isotope": "51V", "quadrupole_coupling_size_MHz": 9.08, "highest_NQR_line_MHz": 1.94}, "V3": {"Vzz_1e21_V_per_m2": 9.39, "asymmetry": 0.16, "Vzz_axis": "towards a neighbouring O", "isotope": "51V", "quadrupole_coupling_size_MHz": 11.8, "highest_NQR_line_MHz": 2.52}, "O1": {"Vzz_1e21_V_per_m2": 4.28, "asymmetry": 0.94, "isotope": "17O", "quadrupole_coupling_size_MHz": 2.65, "highest_NQR_line_MHz": 0.708}, "O2": {"Vzz_1e21_V_per_m2": 0.86, "asymmetry": 0.24, "isotope": "17O", "quadrupole_coupling_size_MHz": 0.532, "highest_NQR_line_MHz": 0.158}, "O3": {"Vzz_1e21_V_per_m2": 1.68, "asymmetry": 0.21, "isotope": "17O", "quadrupole_coupling_size_MHz": 1.04, "highest_NQR_line_MHz": 0.309}, "O4": {"Vzz_1e21_V_per_m2": -0.53, "asymmetry": 0.04, "isotope": "17O", "quadrupole_coupling_size_MHz": 0.326, "highest_NQR_line_MHz": 0.098}, "O5": {"Vzz_1e21_V_per_m2": 3.69, "asymmetry": 0.37, "isotope": "17O", "quadrupole_coupling_size_MHz": 2.28, "highest_NQR_line_MHz": 0.668}, "O6": {"Vzz_1e21_V_per_m2": -3.59, "asymmetry": 0.89, "isotope": "17O", "quadrupole_coupling_size_MHz": 2.22, "highest_NQR_line_MHz": 0.598}, "O7": {"Vzz_1e21_V_per_m2": -2.86, "asymmetry": 0.63, "isotope": "17O", "quadrupole_coupling_size_MHz": 1.77, "highest_NQR_line_MHz": 0.498}}}, "ground_state": {"method": "r²SCAN+U", "program": "dft", "energy_above_hull_meV_per_atom": 53, "magnetic_order": "ferromagnetic", "kind_of_order_is_decided_in_this_method": false}, "notes_on_the_results": {"notes": ["By Löwdin's projections, V1's d orbitals hold 3.21 electrons, and dxy + dx²−y² − (dxz + dyz)/2 − dz² is −0.25, with z along the axis of Vzz; V2's d orbitals hold 3.24 electrons, and dxy + dx²−y² − (dxz + dyz)/2 − dz² is +0.28, with z along the axis of Vzz; V3's d orbitals hold 3.24 electrons, and dxy + dx²−y² − (dxz + dyz)/2 − dz² is +0.38, with z along the axis of Vzz. These counts move charge from anions to cations, so they compare only between sites with like neighbours, and to about 0.03 electron. A positive imbalance makes Vzz more positive, but uneven p orbitals, which aren't counted, often outweigh it.", "At Li, O1, O2, O3, O4, O5, O6 and O7, a coarser mesh of k-points may change the gradient by up to a quarter, or by 0.04 × 10²¹ V/m² where it is small.", "Where the asymmetry is near 1, Vzz's sign and axis say little.", "The remaining notes are on the crystal's structure and ground state.", "The magnetic order is undecided, since the lowest states are too close to rank with confidence.", "The electrons with a U may settle in several states, and this is the lowest that a search found in this cell.", "The crystal comes out as a metal with its U, which suits insulators: a U favours moments, and an order of charges or orbitals that would open a gap can be missed."]}, "run_times": {"this_property": ["r²SCAN+U single point with electric field gradients, 2 runs (21 atoms, spin-polarised): 58 s (432 k-points) and 3.0 min (900 k-points) on 16 vCPUs (AMD EPYC).", "r²SCAN+U single point (21 atoms, 450 k-points, spin-polarised): 82 s on 16 vCPUs (AMD EPYC).", "Together these used 85 vCPU-minutes."]}}